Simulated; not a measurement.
{"formula": "CsRb3In2Br6", "space_group": "C2/m", "property": "relaxed structure and formation energy", "method": {"name": "r²SCAN+rVV10", "program": "dft"}, "notes": ["A learned potential took the relaxation's first steps, and DFT finished it. No distortion of lower symmetry was looked for, except any that an order of spins or orbitals brings, so the crystal may be unstable against one.", "The hull is built from a list of measured and predicted phases of these elements, in the same method. Most of those were relaxed by a learned potential and then loosely by DFT, which in a few left the potential's cell as it was.", "A label such as Rb1 counts that element's sites, in the structure's order.", "The formation energy is relative to bcc Cs, bcc Rb, fcc In and solid Br₂.", "Our list of phases has no other structure of this formula, so none was compared.", "The gap of a halide in r²SCAN+rVV10 is typically 25 to 35% too narrow, by our tests."], "values": {"formation_energy_eV_per_atom": -1.536, "energy_above_hull_meV_per_atom": 56, "cohesive_energy_eV_per_atom": 2.99, "band_gap_eV": 3.3, "gap_is_direct": false, "least_direct_gap_eV": 3.34, "density_g_per_cm3": 3.83, "volume_Å3_per_atom": 39.73, "magnetic_order": "none", "dimensions_of_bonding": 3, "is_polar": false, "nearest_neighbours_Å": {"In–Br": 3.27, "Rb–Br": 3.33, "Cs–Br": 3.5}, "neighbours": {"Cs": "6 Br (4 at 3.50 and 2 at 3.52 Å) [CsBr₆ octahedron, angles 87 to 93°]", "Rb1": "6 Br (4 at 3.33 and 2 at 3.49 Å) [RbBr₆ octahedron]", "Rb2": "6 Br at 3.33 to 3.47 Å [RbBr₆ octahedron]", "In": "6 Br at 3.27 to 3.43 Å [InBr₆ octahedron]", "Br1": "3 Rb (1 at 3.33 and 2 at 3.47 Å), 2 In at 3.38 Å and 1 Cs at 3.52 Å", "Br2": "3 In (1 at 3.27 and 2 at 3.36 Å) and 3 Rb (2 at 3.45 and 1 at 3.49 Å)", "Br3": "3 Rb (2 at 3.33 and 1 at 3.43 Å), 1 In at 3.43 Å and 2 Cs at 3.50 Å"}, "lowest_mixture_of_other_formulas": [{"formula": "RbBr", "space_group": "Pm-3m", "share_of_atoms": 0.333, "formation_energy_eV_per_atom": -1.985, "structure_is_from": "the Materials Project"}, {"formula": "Cs3InBr6", "space_group": "P4_2/m", "share_of_atoms": 0.278, "formation_energy_eV_per_atom": -1.702, "structure_is_by_analogy": true}, {"formula": "Rb3InBr6", "space_group": "Pnma", "share_of_atoms": 0.278, "formation_energy_eV_per_atom": -1.648, "structure_is_by_analogy": true}, {"formula": "In", "share_of_atoms": 0.111}], "energy_above_that_mixture_meV_per_atom": 56}, "structure": {"cell": {"a": 21.069, "b": 4.822, "c": 9.67, "beta": 103.91}, "sites": [["Cs", "2a", 0, 0, 0], ["Rb", "2c", 0, 0, 0.5], ["Rb", "4i", 0.3347, 0, 0.1702], ["In", "4i", 0.3302, 0, 0.6647], ["Br", "4i", 0.1719, 0, 0.091], ["Br", "4i", 0.1705, 0, 0.577], ["Br", "4i", 0.4977, 0, 0.7358]], "relaxed_in": "r²SCAN+rVV10", "before_relaxation": {"source": "a calculated one from the Alexandria database", "space_group": "C2/m", "cell": {"a": 21.526, "b": 4.939, "c": 9.87, "beta": 103.38}, "sites": [["Cs", "2a", 0, 0, 0], ["Rb", "2c", 0, 0, 0.5], ["Rb", "4i", 0.3334, 0, 0.1698], ["In", "4i", 0.3296, 0, 0.6639], ["Br", "4i", 0.1712, 0, 0.0923], ["Br", "4i", 0.1724, 0, 0.5762], ["Br", "4i", 0.4994, 0, 0.7374]]}}, "notes_on_the_results": {"notes": ["Through its 6 Br, In shares edges with 4 In. That count leaves out Cs and Rb.", "The RbBr in the mixture lies 3 meV per atom below its usual form, which is in space group Fm-3m (COD 9009737).", "No moments survive from a start with parallel spins.", "The band gap is indirect, from a point near k = (0.42, 0.41, 0.4) to the zone-boundary point k = (1, 0, −0.5). The least direct gap lies at the zone-boundary point k = (1, 0, −0.5). Here k is in the reciprocal axes of the conventional cell."], "on_the_method": {"known_error": "On compounds with a large volume per atom in our tests, it missed measured formation enthalpies by 0.06 eV per atom and volumes by 1.7% on average. Its competing phases and elements may have used any of our builds. Put on one zero, their energies agreed within 0.13 meV per atom in nine of ten, but about one magnetic run in fifty ended in another state."}}, "run_times": {"relaxation_and_ground_state": ["The learned potential PET-MAD, first guess at the structure, which DFT may not use (12 atoms): 12 s on 4 vCPUs (AMD EPYC).", "r²SCAN+rVV10 single point (12 atoms, 24 k-points, spin-polarised): 27 s on 4 vCPUs (Intel Xeon).", "r²SCAN+rVV10 relaxation, 2 runs (12 atoms): 8 s (96 k-points, 2 steps) and 24 s (24 k-points, 8 steps) on 16 vCPUs.", "r²SCAN+rVV10 single point with band energies, 2 runs (12 atoms, 24 k-points): 11 s (bands at 32 k-points) and 16 s (bands at 76 k-points) on 16 vCPUs (Intel Xeon).", "Together these used 18 vCPU-minutes."]}}